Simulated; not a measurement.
{"formula": "MnRh3", "space_group": "Cmmm", "property": "relaxed structure and formation energy", "method": {"name": "r²SCAN", "program": "dft", "known_error": "On magnetic metals in our tests, it missed measured formation enthalpies by 0.08 eV per atom and volumes by 2% on average. Its competing phases and elements may have used any of our builds. Put on one zero, their energies agreed within 0.13 meV per atom in nine of ten, but about one magnetic run in fifty ended in another state."}, "notes": ["A learned potential took the relaxation's first steps, and DFT finished it. No distortion of lower symmetry was looked for, except any that an order of spins or orbitals brings, so the crystal may be unstable against one.", "The hull is built from a list of measured and predicted phases of these elements, in the same method. Most of those were relaxed by a learned potential and then loosely by DFT, which in a few left the potential's cell as it was.", "In our tests the cohesive energies of 22 transition metals missed by 0.4 eV per atom on average, and a compound carries its elements' errors in proportion.", "The states at the Fermi level are averaged over about 0.1 eV.", "A label such as Rh1 counts that element's sites, in the structure's order.", "The formation energy is relative to antiferromagnetic δ-Mn (lower in r²SCAN than its usual form) and fcc Rh.", "A non-collinear magnetic order, of which none was calculated, may be lower.", "r²SCAN can give a metal moments that are too large, or that the real one lacks, and can choose the wrong order."], "caution": "Some of these results are doubtful; see the notes after them.", "structure": {"cell": {"a": 5.386, "b": 7.529, "c": 2.712}, "sites": [["Mn", "2a", 0, 0, 0], ["Rh", "2b", 0.5, 0, 0], ["Rh", "4f", 0.25, 0.25, 0.5]], "relaxed_in": "r²SCAN", "before_relaxation": {"source": "a calculated one from the Alexandria database", "space_group": "Cmmm", "cell": {"a": 5.407, "b": 7.502, "c": 2.752}, "sites": [["Mn", "2a", 0, 0, 0], ["Rh", "2b", 0.5, 0, 0], ["Rh", "4f", 0.25, 0.25, 0.5]]}}, "values": {"formation_energy_eV_per_atom": -0.224, "energy_above_hull_meV_per_atom": 2, "cohesive_energy_eV_per_atom": 5.11, "band_gap_eV": 0.0, "states_at_fermi_level_per_eV_per_atom": 1.03, "unenhanced_sommerfeld_coefficient_mJ_per_K2_per_mol_of_atoms": 2.42, "density_g_per_cm3": 10.98, "volume_Å3_per_atom": 13.75, "magnetic_order": "antiferromagnetic", "kind_of_order_is_decided_in_this_method": true, "net_moment_μB_per_formula_unit": 0.0, "dimensions_of_bonding": 3, "is_polar": false, "nearest_neighbours_Å": {"Mn–Rh": 2.68, "Rh–Rh": 2.68}, "neighbours": {"Mn": "10 Rh (8 at 2.68 and 2 at 2.69 Å) and 2 Mn at 2.71 Å [cuboctahedron]", "Rh1": "10 Rh (8 at 2.68 and 2 at 2.71 Å) and 2 Mn at 2.69 Å [cuboctahedron]", "Rh2": "8 Rh (4 at 2.68, 2 at 2.69 and 2 at 2.71 Å) and 4 Mn at 2.68 Å [cuboctahedron]"}, "lowest_mixture_of_other_formulas": [{"formula": "MnRh7", "space_group": "Fm-3m", "share_of_atoms": 0.667, "formation_energy_eV_per_atom": -0.129, "structure_is_by_analogy": true}, {"formula": "MnRh", "space_group": "Pm-3m", "share_of_atoms": 0.333, "formation_energy_eV_per_atom": -0.42, "structure_is_from": "the Materials Project"}], "energy_above_that_mixture_meV_per_atom": 2}, "notes_on_the_results": {"notes": ["Another structure of this formula, one built by analogy with a form of CrRh₃, in space group Pm-3m, lies 4 meV per atom above the crystal, which counts as a tie, and has nearly the same volume.", "In its magnetic order, a distortion shifts atoms by up to 0.03 Å, which is averaged out in the structure that is given."]}, "run_times": {"relaxation_and_ground_state": ["The learned potential PET-OMat, first guess at the structure, which DFT may not use (4 atoms): 12 s on 4 vCPUs (AMD EPYC).", "r²SCAN single point, 12 runs (spin-polarised): from 11 s (4 atoms, 660 k-points, light settings) to 34 s (8 atoms, 330 k-points, light settings) on 4 vCPUs (Intel Xeon), summing to 3.9 min.", "r²SCAN single point, 9 runs (spin-polarised): from 11 s (16 atoms, 180 k-points, light settings) to 52 s (16 atoms, 540 k-points) on 16 vCPUs (Intel Xeon), summing to 4.2 min.", "r²SCAN relaxation, 4 runs (spin-polarised): from 25 s (4 atoms, 704 k-points, 5 steps) to 97 s (16 atoms, 192 k-points, 5 steps) on 16 vCPUs (Intel Xeon), summing to 3.1 min.", "r²SCAN single point with band energies (16 atoms, 540 k-points, bands at 169 k-points, spin-polarised): 93 s on 16 vCPUs (Intel Xeon).", "Together these used 2.6 vCPU-hours."]}}